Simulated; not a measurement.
{"formula": "Ba4In2Te2Se5", "space_group": "P4/mbm", "property": "point defect", "of": {"defect": "Se on Te's site"}, "method": {"name": "DD-RSH-CAM supercell at one k-point, with the atoms held where r²SCAN+rVV10 left them after a search in PBEsol, and corrected for its size", "program": "VASP 6.6.1, with our DFT code for the band gap and the permittivities, and pydefect 0.10.1 for the correction"}, "notes": ["Charges from +2 to −2 were calculated, in a supercell of 52 atoms whose images lie 12.2 Å apart. There, at one mean-value k-point, away from Γ, VASP relaxed 17 defect structures with PBEsol, and then, with r²SCAN+rVV10, the best at each charge that the defect held. A relaxation stops, often at its first step in the second functional, once it is predicted to gain under 4 meV more in the first or 8 meV in the second, and that gain is counted. One that runs out of steps may have up to 50 meV left. The size correction (after Kumagai and Oba) uses a static permittivity of 13.3 to 14.2 by axis.", "An electron that might trap itself beside it wasn't sought.", "The remaining notes are on the crystal's structure and ground state.", "The gap in r²SCAN+rVV10 is typically 20 to 30% too narrow, by our tests.", "With spin–orbit coupling a gap in r²SCAN+rVV10 is usually too narrow, so it needn't be nearer the real one than the gap without."], "caution": "Some of these results are doubtful; see the notes after them.", "values": {"stable_charges": null, "transition_levels": null}, "structure": {"cell": {"a": 8.605, "c": 11.338}, "sites": [["Ba", "4e", 0, 0, 0.2867], ["Ba", "4g", 0.155, 0.655, 0], ["In", "4f", 0, 0.5, 0.345], ["Te", "4h", 0.1815, 0.6815, 0.5], ["Se", "2a", 0, 0, 0], ["Se", "8k", 0.3408, 0.8408, 0.1977]], "relaxed_in": "r²SCAN+rVV10", "starting_structure": "a calculated one from the Materials Project"}, "ground_state": {"method": "r²SCAN+rVV10", "program": "our DFT code", "energy_above_hull_meV_per_atom": 0, "magnetic_order": "none"}, "notes_on_the_results": {"notes": ["VASP then ran DD-RSH-CAM on three of the defect's structures and on the perfect cell, with the atoms held. Those are the states that were stable in r²SCAN or might become so, and the hybrid hasn't tested any other charge. The valence-band top is the perfect cell's highest level, moved by r²SCAN's step from its k-point to the true top, and the gap of 3.1 eV is DD-RSH-CAM's by our DFT code. These values leave out spin–orbit coupling, which narrows the ground state's gap by 0.14 eV. DD-RSH-CAM's share of exact exchange falls from 100% at short range to 16% at long range, which is the inverse of the crystal's electronic permittivity, and is half way between at 0.4 Å.", "Its levels in DD-RSH-CAM aren't settled, since at a charge of +1 a carrier has a wide orbital, which in so small a cell gains up to 0.2 eV too much by exchange with itself.", "Counting from the valence-band top, the study from r²SCAN+rVV10's energies, in HSE06's gap of 2.7 eV, has (+1/0) at 0.14 eV; (0/−2) unsettled at 2.43 eV. That puts (+1/0) 2.52 eV below HSE06's conduction-band bottom. That study's energy at a charge of +1 isn't plain r²SCAN's, whose self-interaction tends to spread a carrier. The trapped hole's energy is taken from its orbital, as calculated in the same structure without that carrier. Not all of that study's levels are settled.", "These further numbers aren't settled. By DD-RSH-CAM's own states, at +1, 0 and −2, (+1/0) lies 0.19 eV above the valence-band top, and (0/−2) lies 0.28 eV below the conduction-band bottom. The energy of so spread a hole depends on the cell. At its one k-point, the perfect crystal's highest filled level lies 0.11 eV below the valence-band top, and the hole gains up to 0.24 eV by exchange with itself.", "The remaining notes are on the crystal's structure and ground state.", "The ground state's band edges weren't searched for again with spin–orbit coupling, so its gap with that may be too wide."], "on_the_method": {"known_error": "This sort of defect wasn't checked systematically, but donors' levels deeper than 0.1 eV were 0.4 eV from measured ones on average, and anion vacancies' 0.2 eV."}}, "run_times": {"this_property": ["Our DFT code, r²SCAN DFPT permittivity and Born charges with their ground state (26 atoms, 36 k-points, further k-points of its own for the field's response): 73 s on 16 vCPUs (Intel Xeon).", "Our DFT code, RPA@r²SCAN dielectric matrix at one q-point with its ground state (26 atoms, 1 k-point, 3,502 empty bands, 100 eV screening cutoff): 90 s on 16 vCPUs (AMD EPYC).", "Our DFT code, DD-RSH-CAM single point (26 atoms, 18 k-points): 1.8 min on 32 vCPUs (AMD EPYC).", "Our DFT code, DD-RSH-CAM's screened stand-in single point with band energies (26 atoms, 18 k-points, bands at 3 k-points): 5.2 min on 32 vCPUs (AMD EPYC).", "Our DFT code, r²SCAN single point, 2 runs (26 atoms): 15 s (18 k-points) and 37 s (54 k-points) on 4 vCPUs (Intel Xeon 6975P-C).", "Our DFT code, r²SCAN single point with band energies, 3 runs (26 atoms, 18 k-points): from 27 s (bands at 4 k-points) to 97 s (bands at 16 k-points) on 4 vCPUs, summing to 2.8 min.", "Our DFT code, r²SCAN single point with band energies (26 atoms, 18 k-points, bands at 25 k-points): 4 s on one H100 GPU.", "Our DFT code, HSE06 single point with band energies (26 atoms, 18 k-points, bands at 3 k-points): 3.9 min on 32 vCPUs (AMD EPYC).", "Our DFT code, r²SCAN single point with band energies (26 atoms, 32 k-points, bands at 4 k-points): 33 s on 4 vCPUs (Intel Xeon 6975P-C).", "Our DFT code, r²SCAN DFPT Γ-point phonons, permittivity and Born charges with their ground state (26 atoms, 36 k-points, further k-points of its own for the field's response): 2.1 min on 16 vCPUs (AMD EPYC).", "pydefect, finite-size charge corrections, 25 runs: 2 to 4 s each on 4 vCPUs (AMD EPYC), summing to 64 s.", "Its runs, timed or not, include those on the perfect crystal, and the semilocal search for the defect's structures."]}}